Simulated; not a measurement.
{"formula": "C9H17B9FeO2", "space_group": "P-1", "property": "band gap", "method": {"name": "HSE06, without phonons or spin–orbit coupling, but for the values that name the coupling", "program": "dft", "known_error": ""}, "notes": ["If this gap lies between the filled and the empty d levels of Fe, HSE06 may overstate it, since in pyrite it sets such levels over 1 eV farther apart than GW does (Zhang and Jiang, 2021, Front. Chem. 9, 747972).", "HSE06's band edges were sought on its k-mesh, at points where the ground state's bands lie at or near their edges, and where its own levels pointed to a narrower gap. So a place that symmetry doesn't fix is usually taken from those bands, and is only rough.", "Coordinates of k are in the reciprocal axes of the conventional cell."], "values": {"band_gap_eV": 3.89, "gap_type": "indirect", "valence_top_at": "Γ", "conduction_bottom_at": "near k = (0.38, 0.19, −0.29)", "least_direct_gap_eV": 3.92, "least_direct_gap_at": "Γ", "band_gap_with_spin_orbit_eV": 3.89}, "structure": {"cell": {"a": 6.743, "b": 9.726, "c": 11.378, "alpha": 85.68, "beta": 77.86, "gamma": 73.46}, "sites": [["Fe", "2i", 0.1372, 0.1741, 0.2512], ["H", "2i", 0.0102, 0.4659, 0.1788], ["H", "2i", 0.1231, 0.6048, 0.5915], ["H", "2i", 0.0951, 0.8389, 0.1793], ["H", "2i", 0.1563, 0.3237, 0.6744], ["H", "2i", 0.1784, 0.3645, 0.9335], ["H", "2i", 0.1806, 0.6228, 0.3108], ["H", "2i", 0.2095, 0.2066, 0.4851], ["H", "2i", 0.2611, 0.0605, 0.8397], ["H", "2i", 0.3149, 0.0579, 0.1644], ["H", "2i", 0.3258, 0.8414, 0.4025], ["H", "2i", 0.4204, 0.3222, 0.1121], ["H", "2i", 0.3886, 0.5357, 0.7282], ["H", "2i", 0.3702, 0.5941, 0.0755], ["H", "2i", 0.4304, 0.6435, 0.4804], ["H", "2i", 0.4669, 0.0536, 0.5866], ["H", "2i", 0.4433, 0.8799, 0.0026], ["H", "2i", 0.462, 0.8406, 0.6986], ["B", "2i", 0.3199, 0.2849, 0.7076], ["B", "2i", 0.3309, 0.3095, 0.8609], ["B", "2i", 0.3467, 0.941, 0.2287], ["B", "2i", 0.3783, 0.1337, 0.8076], ["B", "2i", 0.4189, 0.6627, 0.1407], ["B", "2i", 0.4355, 0.7025, 0.3844], ["B", "2i", 0.4431, 0.4094, 0.7445], ["B", "2i", 0.4602, 0.8326, 0.1003], ["B", "2i", 0.4903, 0.8773, 0.3457], ["C", "2i", -0.0061, 0.189, 0.1365], ["C", "2i", 0.0115, 0.9272, 0.6564], ["C", "2i", 0.035, 0.3562, 0.3568], ["C", "2i", 0.106, 0.394, 0.2352], ["C", "2i", 0.2105, 0.2574, 0.3974], ["C", "2i", 0.2464, 0.8155, 0.2063], ["C", "2i", 0.2984, 0.6812, 0.2875], ["C", "2i", 0.3224, 0.3178, 0.1995], ["C", "2i", 0.3855, 0.2342, 0.3004], ["O", "2i", 0.1046, 0.7995, 0.936], ["O", "2i", 0.1138, 0.991, 0.5958]], "relaxed_in": "r²SCAN+rVV10", "starting_structure": "a measured one from the Crystallography Open Database"}, "ground_state": {"method": "r²SCAN+rVV10", "program": "dft", "energy_above_hull_meV_per_atom": 280, "band_gap_eV": 2.62, "magnetic_order": "none"}, "notes_on_the_results": {"notes": ["Spin–orbit coupling doesn't change the gap in r²SCAN on this structure, and so is taken not to change HSE06's.", "The remaining notes are on the crystal's structure and ground state.", "Its volume ends 8% smaller than in the measured structure from which it began. The calculation leaves out thermal and zero-point expansion."]}, "run_times": {"this_property": ["HSE06 single point with band energies (76 atoms, 18 k-points, bands at 7 k-points): 78 s on 32 vCPUs (Intel Xeon).", "r²SCAN single point, 2 runs (76 atoms): 14 s (72 k-points) and 21 s (18 k-points) on 16 vCPUs.", "r²SCAN single point with band energies, 2 runs (76 atoms, 18 k-points): 9 s (bands at 31 k-points) and 47 s (bands at 95 k-points) on 16 vCPUs.", "r²SCAN+SOC single point with band energies (76 atoms, 18 k-points, with a search for the band edges over many further k-points): 77 s on 16 vCPUs (Intel Xeon).", "Together these used 86 vCPU-minutes.", "Of these, the runs added for a study of the band edges with spin–orbit coupling (methods run: r²SCAN, r²SCAN+SOC) used 45 vCPU-minutes.", "A calculation may also rest on runs that weren't added for it."]}}